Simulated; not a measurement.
{"material": "amorphous Al₀.₇Ti₀.₃O₁.₆₅ on AlGaAs₂", "family": "amorphous insulators on silicon, germanium and other cubic channels", "design": {"channel": "AlGaAs2", "host": "Al", "guest": "Ti", "share": 0.3, "nitrogen": 0}, "what": "one periodic stack of amorphous Al₀.₇Ti₀.₃O₁.₆₅ and AlGaAs₂(001), with two interfaces", "formula": "Al64Ga24Ti17As40O106", "method": "A stack is periodic, with two abrupt interfaces on AlGaAs₂(001), and has no native oxide, interlayer, hydrogen or fixed charge. Both of the channel's faces end in Al and Ga. The insulator has just enough extra anions to take the electrons of the faces' cut bonds. The channel is an unstrained, ordered cell of eight atoms, and not a random alloy. The insulator was melted and quenched between the faces by the learned potential PET-MAD, with every mass set to 25 u, under restraints that keep the channel whole, its back bonds free of anions, the anions apart and the film unpolarised. Then r²SCAN relaxed it for up to about eight steps at one k-point, with the channel's inner planes held, and lined up the two sides by the potentials at their atoms. The insulator's edges are medians over 6 cells of the glass alone, which PET-MAD quenched and r²SCAN relaxed. They are from PBE0 with 1/ε∞ of exact exchange, in one snapshot of PET-MAD's zero-point and 300 K vibrations. The channel's edges are HSE06's at r²SCAN's lattice, with the valence edge raised as spin–orbit coupling raises r²SCAN's. The code is our DFT code, but for the channel's lattice and spin–orbit shift and the glass's ε∞, which are VASP's.", "check_against_measurements": {"summary": "This method failed its check, against internal photoemission from one group on 12 channels and photoemission from seven groups on silicon. Between channels, a change in the insulator's conduction edge over the channel's valence edge was 0.68 eV off (root mean square), where 0.5 was allowed and predicting no change gives 0.70. A change of insulator was 0.69 eV off for electrons, against 0.64, and 0.87 for holes, against 0.92. Without silica, both were about twice as far off as predicting no change. Against internal photoemission, the conduction edges of insulators other than silica lay 0.5 eV too low on silicon, on average, and 0.5 eV too high on germanium. Barriers for holes were 0.7 eV too high on average, and Al₂O₃'s and HfO₂'s on silicon 0.9 to 2.3 eV too high. Nine of the alloy channels weren't compared, SiGe among them. The channel's gap, which the barrier for electrons subtracts, is unchecked, as are the density, the permittivity and the bonds.", "properties": {}}, "caveats": ["The potential feels no long-range field, and it sets where the ions near the interface end up, and so the interface's dipole. Melting eight pairs again in r²SCAN moved their mean barriers by up to 0.7 eV, and the standard errors leave that out.", "A stack has a gap if r²SCAN gives it over 0.3 eV at its one k-point. The others are averaged in, and the mean is unsound if they are the majority.", "By our own rule, a cell is partly crystallised if its cations' strongest Bragg peak is over half a perfect crystal's. Glassy ones have 0.15 to 0.4 of it, and some lie between.", "The hybrid's gaps of these glasses can miss those of real films by about 2 eV either way. Silica's is 9.9 eV against a measured 8.9 (Afanas'ev and Stesmans, 2000)."], "this_stack": {"electron_barrier_ev": 0.295, "hole_barrier_ev": 4.033, "r2scan_gap_at_one_k_point_ev": 0.528}, "mean_of_all_stacks": {"electron_barrier_ev": 0.657, "hole_barrier_ev": 3.669, "percent_with_a_gap": 100.0}, "partly_crystallised": false, "strongest_bragg_peak_of_the_cations": 0.199, "mean_atom_of_the_channel_faces": {"bonds_to_insulator_anions": 2.125, "bonds_to_insulator_cations": 0.438, "bonds_along_the_face": 0.0, "share_with_under_four_bonds": 0.0}, "largest_force_left_ev_angstrom": 0.082, "quench_ps": 13.8, "structure_from_learned_potential": {"lattice_angstrom": [[11.347, 0.0, 0.0], [0.0, 11.347, 0.0], [0.0, 0.0, 30.987]], "sites_fractional": [["Al", 0.0542, 0.0186, 0.4728], ["Ga", 0.222, 0.2605, 0.4502], ["Al", 0.9659, 0.4948, 0.4718], ["Ga", 0.287, 0.7762, 0.4424], ["Al", 0.4801, 0.9995, 0.4611], ["Ga", 0.7792, 0.2542, 0.4458], ["Al", 0.5309, 0.5054, 0.4643], ["Ga", 0.7166, 0.7501, 0.4594], ["As", 0.0998, 0.3887, 0.4091], ["As", 0.3726, 0.1375, 0.4131], ["As", 0.1244, 0.8852, 0.4124], ["As", 0.3912, 0.6116, 0.4124], ["As", 0.6295, 0.3757, 0.4113], ["As", 0.8981, 0.1085, 0.4119], ["As", 0.6128, 0.8855, 0.4121], ["As", 0.8708, 0.6353, 0.4193], ["Al", 0.9996, 0.2484, 0.3649], ["Ga", 0.2529, 0.0079, 0.3663], ["Al", 0.9976, 0.7514, 0.3688], ["Ga", 0.246, 0.4944, 0.3673], ["Al", 0.5007, 0.2529, 0.3664], ["Ga", 0.7544, 0.0007, 0.3675], ["Al", 0.5021, 0.7495, 0.3657], ["Ga", 0.755, 0.5069, 0.3681], ["As", 0.1246, 0.125, 0.3204], ["As", 0.3754, 0.375, 0.3204], ["As", 0.1246, 0.625, 0.3204], ["As", 0.3754, 0.875, 0.3204], ["As", 0.6246, 0.125, 0.3204], ["As", 0.8754, 0.375, 0.3204], ["As", 0.6246, 0.625, 0.3204], ["As", 0.8754, 0.875, 0.3204], ["Al", 0.0, 0.0, 0.2746], ["Ga", 0.25, 0.25, 0.2746], ["Al", 0.0, 0.5, 0.2746], ["Ga", 0.25, 0.75, 0.2746], ["Al", 0.5, 0.0, 0.2746], ["Ga", 0.75, 0.25, 0.2746], ["Al", 0.5, 0.5, 0.2746], ["Ga", 0.75, 0.75, 0.2746], ["As", 0.1246, 0.375, 0.2289], ["As", 0.3754, 0.125, 0.2289], ["As", 0.1246, 0.875, 0.2289], ["As", 0.3754, 0.625, 0.2289], ["As", 0.6246, 0.375, 0.2289], ["As", 0.8754, 0.125, 0.2289], ["As", 0.6246, 0.875, 0.2289], ["As", 0.8754, 0.625, 0.2289], ["Al", 0.0, 0.25, 0.1831], ["Ga", 0.25, 0.0, 0.1831], ["Al", 0.0, 0.75, 0.1831], ["Ga", 0.25, 0.5, 0.1831], ["Al", 0.5, 0.25, 0.1831], ["Ga", 0.75, 0.0, 0.1831], ["Al", 0.5, 0.75, 0.1831], ["Ga", 0.75, 0.5, 0.1831], ["As", 0.1246, 0.125, 0.1373], ["As", 0.3754, 0.375, 0.1373], ["As", 0.1246, 0.625, 0.1373], ["As", 0.3754, 0.875, 0.1373], ["As", 0.6246, 0.125, 0.1373], ["As", 0.8754, 0.375, 0.1373], ["As", 0.6246, 0.625, 0.1373], ["As", 0.8754, 0.875, 0.1373], ["Al", 0.0044, 0.9993, 0.0916], ["Ga", 0.2545, 0.2469, 0.0909], ["Al", 0.0018, 0.4924, 0.0929], ["Ga", 0.2582, 0.7491, 0.0915], ["Al", 0.4979, 0.0016, 0.0886], ["Ga", 0.7515, 0.2496, 0.0886], ["Al", 0.5065, 0.4913, 0.0908], ["Ga", 0.7485, 0.7483, 0.0924], ["As", 0.1204, 0.3641, 0.0461], ["As", 0.3792, 0.1349, 0.0416], ["As", 0.1382, 0.8801, 0.0478], ["As", 0.388, 0.622, 0.0465], ["As", 0.6254, 0.37, 0.04], ["As", 0.8847, 0.1254, 0.0443], ["As", 0.6207, 0.865, 0.0448], ["As", 0.8732, 0.6151, 0.051], ["Al", 0.0186, 0.2329, 0.9922], ["Ga", 0.2394, 0.0211, 0.998], ["Al", 0.0073, 0.743, 0.0133], ["Ga", 0.2328, 0.5157, 0.0108], ["Al", 0.5086, 0.2447, 0.9871], ["Ga", 0.7817, 0.9641, 0.0093], ["Al", 0.528, 0.7179, 0.994], ["Ga", 0.7408, 0.5171, 0.9997], ["O", 0.8494, 0.5909, 0.7766], ["O", 0.9916, 0.5322, 0.6924], ["O", 0.138, 0.2751, 0.5681], ["Al", 0.6629, 0.5883, 0.5425], ["O", 0.4852, 0.4123, 0.5073], ["Al", 0.8097, 0.0995, 0.6754], ["O", 0.3985, 0.8055, 0.8718], ["Ti", 0.7519, 0.9781, 0.7966], ["O", 0.8747, 0.3534, 0.8647], ["Al", 0.1329, 0.5883, 0.9371], ["Al", 0.789, 0.8477, 0.7152], ["O", 0.8183, 0.6976, 0.7084], ["O", 0.0329, 0.4892, 0.816], ["Al", 0.7121, 0.6452, 0.7541], ["O", 0.9749, 0.3696, 0.6314], ["Al", 0.1184, 0.8452, 0.7078], ["O", 0.8193, 0.1328, 0.8069], ["O", 0.0018, 0.7436, 0.5326], ["O", 0.1451, 0.1422, 0.487], ["O", 0.6305, 0.6158, 0.4866], ["O", 0.0174, 0.7922, 0.6628], ["O", 0.2919, 0.975, 0.9452], ["O", 0.923, 0.0971, 0.6354], ["O", 0.9053, 0.507, 0.5288], ["O", 0.687, 0.0385, 0.7461], ["O", 0.1747, 0.514, 0.6415], ["O", 0.7372, 0.0412, 0.5716], ["O", 0.9613, 0.3186, 0.9528], ["O", 0.5293, 0.572, 0.5685], ["Al", 0.3647, 0.4265, 0.9174], ["Al", 0.1137, 0.0992, 0.8365], ["O", 0.2729, 0.1116, 0.813], ["O", 0.8327, 0.8584, 0.832], ["Ti", 0.2002, 0.1091, 0.5451], ["O", 0.7586, 0.4564, 0.6571], ["Al", 0.872, 0.475, 0.8203], ["Al", 0.0578, 0.3586, 0.7849], ["O", 0.8809, 0.3653, 0.4723], ["O", 0.4414, 0.7351, 0.7471], ["O", 0.2146, 0.731, 0.6855], ["O", 0.0295, 0.524, 0.9022], ["O", 0.4447, 0.4883, 0.8017], ["Al", 0.4869, 0.5778, 0.757], ["Ti", 0.266, 0.3686, 0.5504], ["O", 0.604, 0.63, 0.7977], ["Al", 0.5305, 0.8543, 0.7657], ["O", 0.6058, 0.4042, 0.8611], ["O", 0.6458, 0.6369, 0.971], ["O", 0.0298, 0.9127, 0.9248], ["O", 0.9089, 0.8833, 0.5906], ["O", 0.7029, 0.1511, 0.886], ["O", 0.1839, 0.6846, 0.8987], ["O", 0.9567, 0.606, 0.6109], ["Ti", 0.986, 0.8469, 0.7978], ["O", 0.3925, 0.4018, 0.5961], ["Ti", 0.1517, 0.6462, 0.529], ["Al", 0.909, 0.6385, 0.5584], ["O", 0.5188, 0.386, 0.6662], ["Al", 0.8245, 0.3588, 0.5275], ["Al", 0.3171, 0.1897, 0.8632], ["O", 0.3057, 0.3495, 0.8691], ["O", 0.2557, 0.3633, 0.4949], ["O", 0.1979, 0.1161, 0.8859], ["O", 0.81, 0.941, 0.6723], ["Al", 0.0943, 0.5968, 0.8529], ["O", 0.3748, 0.8924, 0.4749], ["O", 0.9018, 0.1636, 0.717], ["O", 0.8855, 0.3578, 0.7792], ["O", 0.7749, 0.9782, 0.9479], ["Al", 0.4579, 0.1143, 0.5531], ["O", 0.6126, 0.6792, 0.8801], ["Al", 0.5571, 0.8233, 0.8668], ["Al", 0.8197, 0.2307, 0.7594], ["O", 0.8097, 0.5764, 0.8598], ["Ti", 0.5926, 0.2435, 0.8613], ["Ti", 0.2656, 0.2904, 0.7344], ["O", 0.4636, 0.993, 0.7532], ["O", 0.2308, 0.914, 0.7423], ["O", 0.6232, 0.5348, 0.7269], ["Al", 0.4035, 0.8873, 0.9261], ["Ti", 0.1046, 0.6668, 0.6367], ["O", 0.7485, 0.217, 0.5034], ["Ti", 0.3039, 0.0415, 0.7587], ["O", 0.5979, 0.8959, 0.8177], ["O", 0.6868, 0.1677, 0.6558], ["O", 0.893, 0.2428, 0.5617], ["Al", 0.3094, 0.4503, 0.8238], ["O", 0.2793, 0.3573, 0.6819], ["Ti", 0.013, 0.2123, 0.6044], ["Al", 0.9438, 0.6336, 0.7319], ["O", 0.6649, 0.8038, 0.7447], ["O", 0.2482, 0.7384, 0.5004], ["O", 0.082, 0.0602, 0.5817], ["Ti", 0.1052, 0.3916, 0.6703], ["Al", 0.3822, 0.4595, 0.6558], ["O", 0.871, 0.917, 0.7585], ["Al", 0.8902, 0.8748, 0.9384], ["Al", 0.86, 0.722, 0.8584], ["Al", 0.7241, 0.6264, 0.9176], ["O", 0.4188, 0.5499, 0.885], ["O", 0.7352, 0.8472, 0.5089], ["O", 0.0386, 0.7548, 0.749], ["O", 0.577, 0.1805, 0.8052], ["Al", 0.0882, 0.052, 0.9203], ["O", 0.3891, 0.5467, 0.7116], ["O", 0.4448, 0.343, 0.9523], ["O", 0.5255, 0.0629, 0.5074], ["O", 0.6795, 0.2723, 0.7355], ["O", 0.1012, 0.6345, 0.989], ["O", 0.0063, 0.7215, 0.8388], ["O", 0.0751, 0.9641, 0.8114], ["Al", 0.8283, 0.1155, 0.5338], ["O", 0.2689, 0.5461, 0.5542], ["O", 0.2494, 0.4899, 0.95], ["O", 0.387, 0.781, 0.5668], ["O", 0.4049, 0.2054, 0.7404], ["O", 0.3373, 0.2117, 0.5487], ["O", 0.0559, 0.9835, 0.6887], ["O", 0.1605, 0.7279, 0.5899], ["O", 0.0874, 0.3391, 0.728], ["Al", 0.3875, 0.6247, 0.5801], ["O", 0.9854, 0.1042, 0.8788], ["Al", 0.056, 0.1355, 0.6999], ["O", 0.7643, 0.6847, 0.5652], ["Al", 0.015, 0.9028, 0.5485], ["O", 0.1004, 0.5544, 0.4885], ["Al", 0.321, 0.6707, 0.8743], ["O", 0.9357, 0.0104, 0.5134], ["O", 0.2425, 0.5893, 0.8318], ["Al", 0.5531, 0.5463, 0.8453], ["O", 0.4337, 0.8373, 0.6597], ["O", 0.5531, 0.9341, 0.9083], ["Ti", 0.6508, 0.4001, 0.6929], ["O", 0.1095, 0.117, 0.973], ["O", 0.2289, 0.3681, 0.7859], ["O", 0.6152, 0.8395, 0.5969], ["O", 0.1896, 0.1429, 0.7317], ["O", 0.506, 0.0451, 0.6047], ["O", 0.5899, 0.1286, 0.9691], ["O", 0.7968, 0.5003, 0.9419], ["Ti", 0.4664, 0.8852, 0.6062], ["Al", 0.6494, 0.0521, 0.9268], ["O", 0.5692, 0.2324, 0.5717], ["O", 0.3313, 0.9994, 0.5581], ["O", 0.1082, 0.221, 0.6559], ["O", 0.1479, 0.9378, 0.5186], ["Al", 0.3024, 0.8709, 0.5262], ["Al", 0.9128, 0.4197, 0.9156], ["Ti", 0.5323, 0.3906, 0.5614], ["Al", 0.9082, 0.207, 0.8489], ["Ti", 0.5604, 0.1501, 0.7513], ["Al", 0.9535, 0.9323, 0.6446], ["O", 0.3889, 0.6128, 0.637], ["O", 0.4285, 0.7688, 0.9584], ["O", 0.8963, 0.8384, 0.994], ["O", 0.8286, 0.7489, 0.9131], ["Al", 0.6398, 0.1273, 0.6053], ["O", 0.6979, 0.4347, 0.5503], ["Ti", 0.7475, 0.8641, 0.5652], ["O", 0.0438, 0.2251, 0.8145], ["Al", 0.8993, 0.4995, 0.6463], ["Ti", 0.3708, 0.7036, 0.6891], ["O", 0.4609, 0.175, 0.8798]]}, "structure_after_r2scan": {"lattice_angstrom": [[11.347, 0.0, 0.0], [0.0, 11.347, 0.0], [0.0, 0.0, 30.987]], "sites_fractional": [["Al", 0.0456, 0.0226, 0.4712], ["Ga", 0.2204, 0.2588, 0.4498], ["Al", 0.9606, 0.4947, 0.4712], ["Ga", 0.2825, 0.7751, 0.4419], ["Al", 0.4758, 0.9974, 0.4609], ["Ga", 0.7757, 0.2548, 0.4458], ["Al", 0.528, 0.5054, 0.4642], ["Ga", 0.7129, 0.7488, 0.459], ["As", 0.0986, 0.3889, 0.4094], ["As", 0.3704, 0.1367, 0.4134], ["As", 0.1216, 0.8851, 0.4126], ["As", 0.3877, 0.6115, 0.4129], ["As", 0.6268, 0.3755, 0.4117], ["As", 0.8951, 0.1094, 0.4122], ["As", 0.6104, 0.8847, 0.4123], ["As", 0.8673, 0.636, 0.4194], ["Al", 0.9991, 0.2481, 0.3647], ["Ga", 0.2517, 0.0067, 0.3661], ["Al", 0.9966, 0.7506, 0.3686], ["Ga", 0.2451, 0.4942, 0.3668], ["Al", 0.4992, 0.2518, 0.3662], ["Ga", 0.7526, 0.9988, 0.3672], ["Al", 0.5003, 0.748, 0.3657], ["Ga", 0.7533, 0.5057, 0.3679], ["As", 0.1246, 0.125, 0.3204], ["As", 0.3754, 0.375, 0.3204], ["As", 0.1246, 0.625, 0.3204], ["As", 0.3754, 0.875, 0.3204], ["As", 0.6246, 0.125, 0.3204], ["As", 0.8754, 0.375, 0.3204], ["As", 0.6246, 0.625, 0.3204], ["As", 0.8754, 0.875, 0.3204], ["Al", 0.0, 0.0, 0.2746], ["Ga", 0.25, 0.25, 0.2746], ["Al", 0.0, 0.5, 0.2746], ["Ga", 0.25, 0.75, 0.2746], ["Al", 0.5, 0.0, 0.2746], ["Ga", 0.75, 0.25, 0.2746], ["Al", 0.5, 0.5, 0.2746], ["Ga", 0.75, 0.75, 0.2746], ["As", 0.1246, 0.375, 0.2289], ["As", 0.3754, 0.125, 0.2289], ["As", 0.1246, 0.875, 0.2289], ["As", 0.3754, 0.625, 0.2289], ["As", 0.6246, 0.375, 0.2289], ["As", 0.8754, 0.125, 0.2289], ["As", 0.6246, 0.875, 0.2289], ["As", 0.8754, 0.625, 0.2289], ["Al", 0.0, 0.25, 0.1831], ["Ga", 0.25, 0.0, 0.1831], ["Al", 0.0, 0.75, 0.1831], ["Ga", 0.25, 0.5, 0.1831], ["Al", 0.5, 0.25, 0.1831], ["Ga", 0.75, 0.0, 0.1831], ["Al", 0.5, 0.75, 0.1831], ["Ga", 0.75, 0.5, 0.1831], ["As", 0.1246, 0.125, 0.1373], ["As", 0.3754, 0.375, 0.1373], ["As", 0.1246, 0.625, 0.1373], ["As", 0.3754, 0.875, 0.1373], ["As", 0.6246, 0.125, 0.1373], ["As", 0.8754, 0.375, 0.1373], ["As", 0.6246, 0.625, 0.1373], ["As", 0.8754, 0.875, 0.1373], ["Al", 0.0038, 0.0004, 0.0913], ["Ga", 0.2534, 0.2479, 0.0911], ["Al", 0.0007, 0.4932, 0.0926], ["Ga", 0.2564, 0.7505, 0.092], ["Al", 0.4965, 0.0026, 0.0884], ["Ga", 0.7506, 0.2502, 0.0894], ["Al", 0.5052, 0.4921, 0.0906], ["Ga", 0.747, 0.7494, 0.0926], ["As", 0.1194, 0.3649, 0.0455], ["As", 0.3771, 0.1364, 0.0409], ["As", 0.1384, 0.8816, 0.0472], ["As", 0.3858, 0.6242, 0.0464], ["As", 0.6243, 0.3693, 0.0399], ["As", 0.883, 0.1279, 0.0441], ["As", 0.6184, 0.8648, 0.0439], ["As", 0.8705, 0.6155, 0.0507], ["Al", 0.0164, 0.235, 0.9923], ["Ga", 0.2374, 0.0224, 0.9972], ["Al", 0.0057, 0.7441, 0.0139], ["Ga", 0.2308, 0.5182, 0.011], ["Al", 0.506, 0.2467, 0.9869], ["Ga", 0.7807, 0.9655, 0.0101], ["Al", 0.5239, 0.7172, 0.9936], ["Ga", 0.7382, 0.5172, 0.9997], ["O", 0.8405, 0.5928, 0.7758], ["O", 0.9873, 0.5363, 0.6926], ["O", 0.1326, 0.28, 0.5667], ["Al", 0.659, 0.5884, 0.5428], ["O", 0.4819, 0.4134, 0.5078], ["Al", 0.8069, 0.1032, 0.6737], ["O", 0.3958, 0.8057, 0.8707], ["Ti", 0.7453, 0.9813, 0.7983], ["O", 0.869, 0.3569, 0.8644], ["Al", 0.1299, 0.5899, 0.9371], ["Al", 0.7771, 0.8494, 0.7144], ["O", 0.8123, 0.6999, 0.7077], ["O", 0.0265, 0.4933, 0.8156], ["Al", 0.7035, 0.6461, 0.7527], ["O", 0.97, 0.3709, 0.6327], ["Al", 0.1116, 0.8463, 0.7073], ["O", 0.8135, 0.1362, 0.806], ["O", 0.9951, 0.7402, 0.5317], ["O", 0.143, 0.1401, 0.4865], ["O", 0.627, 0.6153, 0.4869], ["O", 0.0114, 0.7939, 0.6619], ["O", 0.2982, 0.9784, 0.9455], ["O", 0.92, 0.0987, 0.6344], ["O", 0.8979, 0.5083, 0.5281], ["O", 0.6762, 0.0322, 0.7478], ["O", 0.1706, 0.5135, 0.6419], ["O", 0.7323, 0.0417, 0.5716], ["O", 0.9609, 0.3173, 0.9513], ["O", 0.5255, 0.5727, 0.5689], ["Al", 0.3611, 0.4277, 0.9174], ["Al", 0.1043, 0.1021, 0.837], ["O", 0.2642, 0.1135, 0.8138], ["O", 0.8285, 0.8631, 0.8334], ["Ti", 0.1963, 0.1084, 0.5446], ["O", 0.753, 0.4559, 0.6585], ["Al", 0.866, 0.4787, 0.82], ["Al", 0.0511, 0.3614, 0.7854], ["O", 0.877, 0.3653, 0.4721], ["O", 0.4298, 0.7357, 0.7472], ["O", 0.2075, 0.7317, 0.6853], ["O", 0.026, 0.5261, 0.9019], ["O", 0.4381, 0.4872, 0.8008], ["Al", 0.4783, 0.5788, 0.7566], ["Ti", 0.2634, 0.3691, 0.5495], ["O", 0.5951, 0.6328, 0.7968], ["Al", 0.523, 0.8534, 0.7651], ["O", 0.6016, 0.4035, 0.8589], ["O", 0.6424, 0.6359, 0.971], ["O", 0.0242, 0.914, 0.9231], ["O", 0.9051, 0.885, 0.5897], ["O", 0.6996, 0.1494, 0.8847], ["O", 0.1795, 0.6864, 0.8983], ["O", 0.9505, 0.6041, 0.611], ["Ti", 0.9785, 0.8495, 0.7977], ["O", 0.3874, 0.4014, 0.5966], ["Ti", 0.1471, 0.6429, 0.529], ["Al", 0.9025, 0.6379, 0.5586], ["O", 0.5133, 0.3864, 0.6662], ["Al", 0.8194, 0.3591, 0.5272], ["Al", 0.3093, 0.1893, 0.8647], ["O", 0.3005, 0.3494, 0.8696], ["O", 0.2555, 0.3624, 0.494], ["O", 0.1884, 0.117, 0.8865], ["O", 0.8054, 0.9444, 0.6722], ["Al", 0.0897, 0.5995, 0.8528], ["O", 0.3692, 0.8909, 0.4745], ["O", 0.8968, 0.1648, 0.7163], ["O", 0.879, 0.3613, 0.7788], ["O", 0.7734, 0.9808, 0.9481], ["Al", 0.4536, 0.1142, 0.5525], ["O", 0.6079, 0.6763, 0.8797], ["Al", 0.5545, 0.8205, 0.8663], ["Al", 0.8153, 0.2335, 0.7588], ["O", 0.8062, 0.58, 0.8593], ["Ti", 0.5856, 0.2434, 0.8626], ["Ti", 0.2599, 0.2906, 0.7357], ["O", 0.4543, 0.9926, 0.7545], ["O", 0.2227, 0.9145, 0.7425], ["O", 0.6153, 0.5328, 0.7271], ["Al", 0.4043, 0.8871, 0.9256], ["Ti", 0.0976, 0.6658, 0.6373], ["O", 0.7449, 0.2178, 0.5035], ["Ti", 0.2949, 0.0413, 0.7601], ["O", 0.5949, 0.8915, 0.8165], ["O", 0.6839, 0.1714, 0.6545], ["O", 0.8895, 0.2446, 0.5618], ["Al", 0.3045, 0.4516, 0.8246], ["O", 0.2751, 0.3578, 0.6834], ["Ti", 0.0119, 0.2152, 0.6038], ["Al", 0.9363, 0.6368, 0.732], ["O", 0.6492, 0.7988, 0.7397], ["O", 0.239, 0.7376, 0.4994], ["O", 0.0835, 0.0675, 0.5834], ["Ti", 0.1006, 0.3924, 0.6711], ["Al", 0.3762, 0.4609, 0.6564], ["O", 0.8573, 0.9136, 0.7593], ["Al", 0.8863, 0.8755, 0.939], ["Al", 0.8563, 0.7251, 0.8593], ["Al", 0.7195, 0.6261, 0.918], ["O", 0.4127, 0.5486, 0.8831], ["O", 0.7339, 0.8471, 0.5088], ["O", 0.0304, 0.7584, 0.7487], ["O", 0.5713, 0.1798, 0.8063], ["Al", 0.0763, 0.0559, 0.9203], ["O", 0.3831, 0.5484, 0.7107], ["O", 0.446, 0.3454, 0.9509], ["O", 0.5217, 0.059, 0.5076], ["O", 0.6732, 0.2684, 0.7356], ["O", 0.0993, 0.6361, 0.989], ["O", 0.0012, 0.7245, 0.8384], ["O", 0.0656, 0.9695, 0.8099], ["Al", 0.8243, 0.1166, 0.5341], ["O", 0.2674, 0.5464, 0.5535], ["O", 0.2471, 0.492, 0.9496], ["O", 0.379, 0.7803, 0.5659], ["O", 0.3987, 0.2063, 0.7421], ["O", 0.3319, 0.21, 0.5486], ["O", 0.0518, 0.985, 0.6878], ["O", 0.1531, 0.7231, 0.5899], ["O", 0.0809, 0.339, 0.7285], ["Al", 0.3837, 0.6255, 0.5801], ["O", 0.9757, 0.1064, 0.8784], ["Al", 0.0517, 0.1364, 0.6995], ["O", 0.7589, 0.6859, 0.5659], ["Al", 0.006, 0.8963, 0.5458], ["O", 0.096, 0.5474, 0.4898], ["Al", 0.3166, 0.6722, 0.8741], ["O", 0.9315, 0.0116, 0.513], ["O", 0.2372, 0.5909, 0.8314], ["Al", 0.5478, 0.546, 0.8442], ["O", 0.4251, 0.8392, 0.6584], ["O", 0.5538, 0.9326, 0.9072], ["Ti", 0.6442, 0.3984, 0.6937], ["O", 0.1048, 0.1169, 0.9727], ["O", 0.2219, 0.3701, 0.7866], ["O", 0.6039, 0.8405, 0.5941], ["O", 0.1839, 0.143, 0.7318], ["O", 0.5003, 0.0475, 0.6045], ["O", 0.5857, 0.1315, 0.9673], ["O", 0.7939, 0.5003, 0.9415], ["Ti", 0.4562, 0.8884, 0.6047], ["Al", 0.6477, 0.0517, 0.9267], ["O", 0.5641, 0.233, 0.5709], ["O", 0.3283, 0.9974, 0.5575], ["O", 0.1054, 0.2233, 0.6561], ["O", 0.142, 0.9373, 0.5199], ["Al", 0.2954, 0.8696, 0.5255], ["Al", 0.9101, 0.4209, 0.9155], ["Ti", 0.5277, 0.3917, 0.562], ["Al", 0.8987, 0.21, 0.8491], ["Ti", 0.5531, 0.148, 0.7527], ["Al", 0.9486, 0.9342, 0.6438], ["O", 0.3829, 0.6131, 0.6368], ["O", 0.4273, 0.7643, 0.956], ["O", 0.8954, 0.8404, 0.9942], ["O", 0.8227, 0.7502, 0.9137], ["Al", 0.6343, 0.1285, 0.6046], ["O", 0.6935, 0.435, 0.5508], ["Ti", 0.7407, 0.865, 0.5648], ["O", 0.0356, 0.2279, 0.8147], ["Al", 0.893, 0.5001, 0.6474], ["Ti", 0.3645, 0.7064, 0.6885], ["O", 0.454, 0.1723, 0.8797]]}, "definitions": "The barrier for holes is the channel's valence edge less the insulator's, and that for electrons is the insulator's conduction edge less the channel's. By our own rule, the glass's valence edge passes over one filled level for every 20 anions, which in oxides usually puts it 0.2 to 0.7 eV under the highest, and with nitrogen can put it further. Its conduction edge passes over up to as many empty levels that are spread over fewer than ten atoms.", "run_times": ["r²SCAN and HSE06 on the channel's crystal in our DFT code (8 atoms): 41 s on 16 vCPUs (AMD EPYC).", "melt, quench and vibrations of the glass with PET-MAD, 6 runs (114 atoms): 2,612 to 3,048 s each on 4 vCPUs (AMD EPYC).", "r²SCAN relaxation of the glass in our DFT code, 6 runs (114 atoms): 104 to 600 s each on 16 vCPUs (AMD EPYC, Intel Xeon).", "levels of the glass in our DFT code, once with HSE06 and twice with dielectric-dependent PBE0, 6 runs (114 atoms): 201 to 953 s each on 16 vCPUs (AMD EPYC).", "melt and quench of the insulator on the channel with PET-MAD, 10 runs (251 atoms): 577 to 1,556 s each on 16 vCPUs (AMD EPYC, Intel Xeon).", "r²SCAN relaxation of the stack in our DFT code, 10 runs (251 atoms): 213 to 813 s each on 16 vCPUs (AMD EPYC, Intel Xeon)."]}